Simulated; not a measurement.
{"formula": "AlN", "space_group": "P6_3mc", "property": "point defect", "of": {"defect": "interstitial W"}, "method": {"name": "HSE06 supercell at one k-point, with the atoms relaxed from where r²SCAN left them after a search in PBEsol, and corrected for its size, with r²SCAN's changes of energy in a larger supercell of 156 atoms", "program": "VASP 6.6.1, with our DFT code for the band gap and the permittivities, and pydefect 0.10.1 for the correction", "known_error": "Twelve levels of V to Ni in five semiconductors, none an oxide or halide, lay 0.2 eV too near the valence band on average and up to 0.75; those tests had no larger supercell, no relaxation in the hybrid and no 4d or 5d guest. This method failed a later check on impurities of many sorts, though it would have passed without the cases in Ge. It missed 11 of 52 measured levels, and we allowed at most a fifth. With each missed one put at a band edge, it was off by 17% of the gap on average, and a guess of mid-gap by 24%. That leaves out 54 more, which it hadn't settled or hadn't been run for. Of the 33 in hosts other than Ge it missed 2, and was off by 9%, against that guess's 24%."}, "notes": ["Charges from +6 to 0 were calculated, in a supercell of 64 atoms whose images lie 9.6 Å apart. There, at one mean-value k-point, away from Γ, VASP relaxed 20 defect structures with PBEsol, and then, with r²SCAN, the best at each charge that the defect held. A relaxation stops, often at its first step in the second functional, once it is predicted to gain under 4 meV more in the first or 8 meV in the second, and that gain is counted. One that runs out of steps may have up to 50 meV left. The size correction (after Kumagai and Oba) uses a static permittivity of 7.7 to 9.1 by axis.", "Each charge's spin was chosen at a k-point that splits degenerate levels, and in PBEsol unless another came close there, so a higher one may be the true one. Only its likeliest places were calculated, so a lower one may have been missed. Only the nearest neighbours are listed, so longer bonds may be left out.", "Spin–orbit coupling is left out, though it is strong in the 5d shell of W, so any level or spin that involves that shell is less sure.", "The remaining notes are on the crystal's structure and ground state.", "The gap in r²SCAN is typically 20 to 30% too narrow, by our tests."], "caution": "Some of these results are doubtful; see the notes after them.", "structure": {"cell": {"a": 3.107, "c": 4.979}, "sites": [["Al", "2b", "1/3", "2/3", 0], ["N", "2b", "1/3", "2/3", 0.3816]], "relaxed_in": "r²SCAN", "starting_structure": "a measured one from the Crystallography Open Database"}, "values": {"host_band_gap_eV": 5.6, "stable_charges": [5, 4, 3, 2, 1, 0], "further_charges_may_be_stable": true, "transition_levels": [{"charges": "+5/+4", "above_valence_band_eV": 0.11, "below_conduction_band_eV": 5.49}, {"charges": "+4/+3", "above_valence_band_eV": 1.13, "below_conduction_band_eV": 4.47}, {"charges": "+3/+2", "above_valence_band_eV": 2.05, "below_conduction_band_eV": 3.55}, {"charges": "+2/+1", "above_valence_band_eV": 2.94, "below_conduction_band_eV": 2.66}, {"charges": "+1/0", "above_valence_band_eV": 3.79, "below_conduction_band_eV": 1.81}], "capture_of_a_carrier": {"charge_before": 1, "captures": "hole", "zero_phonon_line_eV": 2.94, "relaxation_energy_eV": 0.61, "mean_phonon_energy_meV": 88, "huang_rhys_factor": null, "classical_barrier_to_nonradiative_capture_eV": 2.21, "emission_peak_if_radiative_eV": 2.33, "emission_width_at_300_K_eV": 0.56}}, "ground_state": {"method": "r²SCAN", "program": "our DFT code", "energy_above_hull_meV_per_atom": 0, "magnetic_order": "none"}, "notes_on_the_results": {"notes": ["VASP then relaxed the perfect cell and seven of the defect's structures in HSE06, on the same lattice. The perfect cell's atoms hardly moved. The valence-band top is the perfect cell's highest level, moved by r²SCAN's step from its k-point to the true top, and the gap of 5.6 eV is HSE06's by our DFT code.", "With r²SCAN, VASP also relaxed the states that are stable or nearly so in a larger supercell, of 156 atoms whose images lie 12.3 Å apart, and corrected them likewise. That changed their energies by −0.65 eV at +5, −0.45 eV at +4, −0.24 eV at +3, −0.10 eV at +2, −0.02 eV at +1 and −0.07 eV at 0. HSE06 wasn't run in that cell, and its energies at those charges are given the same changes. A still larger cell might move a level by up to as much again, either way.", "As the Fermi level rises through the gap, the defect's charge goes from +5 to +4, then +3, then +2, then +1, then 0. (+5/+4) lies 0.11 eV above the valence-band top and 5.49 eV below the conduction-band bottom. (+4/+3) lies 1.13 eV above the valence-band top and 4.47 eV below the conduction-band bottom. (+3/+2) lies 2.05 eV above the valence-band top and 3.55 eV below the conduction-band bottom. (+2/+1) lies 2.94 eV above the valence-band top and 2.66 eV below the conduction-band bottom. (+1/0) lies 3.79 eV above the valence-band top and 1.81 eV below the conduction-band bottom. No negative state was found to be stable in the gap.", "Counting from the valence-band top, the study from r²SCAN's energies, in the same gap, has (+5/+4) at 0.30 eV; (+4/+3) at 1.19 eV; (+3/+2) at 2.21 eV; (+2/+1) at 3.02 eV; (+1/0) at 3.93 eV.", "At a charge of +4, it has 5 N at 1.80 to 2.18 Å, and one Al atom has moved 1.0 Å away from it. At a charge of +3, with one unpaired electron and 82% of the atoms' spin on one W, it has 5 N at 1.92 to 2.22 Å, and one Al atom has moved 0.9 Å away from it. At a charge of +5, with one unpaired electron and 82% of the atoms' spin on one W, it has 5 N at 1.80 to 2.14 Å, and one Al atom has moved 1.0 Å away from it. At a charge of +2, with two unpaired electrons and 85% of the atoms' spin on one W, it has 6 N at 2.07 to 2.35 Å and 3 Al at 2.36 Å, and one Al atom has moved 0.9 Å away from it. At a charge of +1, with one unpaired electron and 85% of the atoms' spin on one W, it has 6 N at 2.18 to 2.36 Å and 6 Al at 2.32 to 2.63 Å, and one Al atom has moved 0.8 Å away from it.", "The defect's own relaxation in HSE06 gained 0.02 eV at +6, 0.02 eV at +5, 0.03 eV at +4, 0.01 eV at +3, 0.01 eV at +2, 0.02 eV at +1 and 0.01 eV at 0.", "At a charge of +1 the defect can capture a hole from the valence-band top, which frees 2.94 eV. The atoms then move, by 8.0 amu^½ Å in mass-weighted distance, and give 0.61 eV to phonons, so the emission peaks at 2.33 eV. Of that relaxation, 0.25 eV is the correction for the cell's size, mostly for the ions' polarisation beyond it. The motion and its forces are only those within the cell. By the forces that set off that motion, the phonons' mean energy is 88 meV, and so the Huang–Rhys factor is 7.0. That makes the band 0.55 eV wide at half its height in the cold, and 0.56 eV at 300 K. The two states' parabolas cross 2.2 eV up, which is the classical barrier to capture without light. Any error in HSE06's gap passes into these energies. Stiff modes rule the phonons' mean energy, and far softer ones the atoms' motion, so that Huang–Rhys factor can't be trusted. This isn't the light of a transition within W's own d or f shells, which wasn't calculated. In our one test, HSE06 put the emission of C in GaN 0.6 eV too low.", "Where W has a partly filled d or f shell, its levels are less sure, since its starting structures and spins come from semilocal functionals, and a hybrid too can misplace such a shell. No run was made at a negative charge, since the search stops where PBEsol shows no level of the defect's own for more electrons, so such a state isn't ruled out. That near the valence-band top, and at so high a charge, (+5/+4) may not lie in the gap at all, given the error of the correction for the cell's size. At a charge of +5 the correction for the cell's size is 7.8 eV. It takes the charge as a point, and hasn't been tested here at so high a charge, so what rests on that state is less sure than usual.", "In r²SCAN another spin lay about as low at a charge of +3 and +2. The hybrid may not have been run with that spin, so such a charge may be more stable than it seems here.", "HSE06 often makes so wide a gap too narrow, by a few tenths of an eV or, in the widest, by over 2 eV, so levels may lie further from one edge or both than is given, and one just inside the true gap may be missed.", "The functionals r²SCAN, HSE06 and DD-RSH-CAM agree that this defect can turn positive (a donor level), and that it is stable at a charge of +5, +4, +3, +2, +1 and 0. A level counts here however deep it is, and needn't dope the crystal. Further charges may be stable in each. Of the levels that can be compared, (+5/+4) differs most: r²SCAN, HSE06 and DD-RSH-CAM put it 5%, 2% and 10% of the way up their gaps, and differ by 8% of the gap. These results aren't independent: each hybrid starts from r²SCAN's structures and spins and tries no other charge, and r²SCAN takes HSE06's band edges.", "Across a series of dopants between the atoms in this crystal, r²SCAN, HSE06 and DD-RSH-CAM mostly agree on the trend of the levels that all three give as values. Among 12 dopants, 110 pairs of those levels have the same charges and lie at least 5% of the gap apart in some functional, and all three put 99 of these pairs in the same order. That leaves out any level that one of them doesn't settle, on which they may agree less. On whether a dopant can turn positive, negative, both or neither anywhere in the gap, they agree for 7 of the 10 whose stable charges all three give.", "The remaining notes are on the crystal's structure and ground state.", "Only estimates put some other structures of this formula higher, so one may still be lower. They rest partly on a stored DFT result in our DFT code's r²SCAN, and partly on structures that a learned potential relaxed, and DFT didn't."]}, "run_times": {"this_property": ["Our DFT code, r²SCAN single point (4 atoms, 320 k-points): 4 s on 4 vCPUs (AMD EPYC).", "Our DFT code, HSE06 single point (4 atoms, 144 k-points): 3 s on 16 vCPUs (AMD EPYC).", "Our DFT code, r²SCAN single point with band energies (4 atoms, 600 k-points, bands at 4 k-points): 4 s on 4 vCPUs (AMD EPYC).", "Our DFT code, r²SCAN DFPT Γ-point phonons, permittivity and Born charges with their ground state (4 atoms, 320 k-points, further k-points of its own for the field's response): 8 s on 4 vCPUs (Intel Xeon).", "pydefect, finite-size charge corrections, 39 runs: 1 to 3 s each on 4 vCPUs, summing to 91 s.", "Its runs, timed or not, include those on the perfect crystal, and the semilocal search for the defect's structures."]}}